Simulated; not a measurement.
{"formula": "SnB5O7F3", "space_group": "Cmc2_1", "property": "refractive index and optical absorption", "method": {"name": "r²SCAN by independent particles, moved to HSE06's gap, without excitons, local fields, phonons or spin–orbit coupling", "program": "dft", "known_error": "In our tests on 54 crystals with direct gaps over 1.2 eV, it missed the refractive index measured below the gap by 3% on average, while Abbe numbers were about a quarter too high, and absorption near the edge was often only half the measured."}, "notes": ["The onsets share the error of HSE06's gap. In our tests on 19 crystals other than halides to which it gave over 6 eV, HSE06 missed the measured gap, mostly an edge of absorption, by 0.65 eV on average, and was usually too narrow.", "Coordinates of k are in the reciprocal axes of the conventional cell.", "The remaining notes are on the crystal's structure and ground state.", "The gap in r²SCAN is typically 20 to 30% too narrow, by our tests.", "With spin–orbit coupling a gap in r²SCAN is usually too narrow, so it needn't be nearer the real one than the gap without."], "caution": "Some of these results are doubtful; see the notes after them.", "structure": {"cell": {"a": 9.973, "b": 8.668, "c": 8.098}, "sites": [["Sn", "4a", 0, 0.2233, 0], ["B", "4a", 0, 0.1804, 0.3765], ["B", "8b", 0.136, 0.359, 0.5698], ["B", "8b", 0.2347, 0.2423, 0.312], ["O", "4a", 0, 0.3157, 0.4905], ["O", "8b", 0.1146, 0.1769, 0.2684], ["O", "8b", 0.1515, 0.2759, 0.7227], ["O", "8b", 0.2436, 0.3249, 0.4549], ["F", "4a", 0, 0.0459, 0.4816], ["F", "8b", 0.134, 0.4811, 0.099]], "relaxed_in": "r²SCAN", "starting_structure": "a guess, made by putting other elements into another crystal's structure, and relaxing or resizing it with learned potentials"}, "values": {"refractive_index_at_long_wavelengths": 1.65, "electronic_permittivity": 2.72, "refractive_index_at_589_nm": 1.67, "refractive_index_at_589_nm_by_polarisation": {"along a": 1.7, "along b": 1.62, "along c": 1.69}, "birefringence_at_long_wavelengths": 0.084, "birefringence_at_589_nm": 0.088, "abbe_number": 46, "onset_of_direct_absorption_at_1_per_μm_eV": 6.45, "onset_above_band_gap_eV": 0.17, "onset_of_direct_absorption_at_10_per_μm_eV": 6.46, "direct_absorption_at_589_nm_per_μm": 0, "efficiency_of_an_ideal_solar_cell_0.5_μm_thick_by_direct_absorption_percent": 0.0}, "ground_state": {"method": "r²SCAN", "program": "dft", "energy_above_hull_meV_per_atom": 0, "magnetic_order": "none"}, "notes_on_the_results": {"notes": ["Every transition is moved up by 0.88 eV, which makes the least direct gap 6.45 eV, as in HSE06. The band gap in HSE06 is 6.27 eV, and without phonons nothing is absorbed between the two.", "The transition across r²SCAN's least direct gap, at a point near k = (0.56, 0.23, 0), is weak: its Kane energy 2|p|²/m is 0.29 eV, as a mean over polarisations (0.01 along a, 0.00 along b and 0.87 along c). The first transition at that point whose mean Kane energy is 1 eV or more lies 0.05 eV higher. But absorption is strong just above that gap, so the transition across the least direct gap doesn't describe the edge.", "The polarisations' onsets lie close together: their spread, from where one reaches 1 per μm to where all do, is 0.02 eV.", "Up to 13 eV, the mean ε₂, smoothed, has peaks of 3.0 at 6.6 eV, 6.0 at 7.3 eV, 2.1 at 9.1 eV and 2.2 at 10.3 eV.", "Spin–orbit coupling, which is left out, narrows the least direct gap by 0.21 eV, and may move the onsets by as much."]}, "run_times": {"this_property": ["HSE06 single point with band energies (32 atoms, 3×3×3 k-mesh, bands at 8 k-points): 70 s on 16 vCPUs (AMD EPYC).", "r²SCAN single point with independent-particle optics, 2 runs (32 atoms, 60 k-points): 50 s (1 k-point for the optics, 59 empty bands) and 15 min (88 empty bands) on 4 vCPUs (AMD EPYC).", "Together these used 81 vCPU-minutes."]}}